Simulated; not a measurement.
{"formula": "Na3OI", "space_group": "Pm-3m", "property": "effective masses", "method": {"name": "r²SCAN without spin–orbit coupling or phonons, as the bare bands' conductivity masses, averaged over each edge's carriers at 300 K", "program": "The DFT code and BoltzTraP2 26.3.1", "known_error": "We have no test on bands as narrow as its holes', whose masses depend strongly on the functional, and whose real carriers often hop as small polarons, while in our tests the electrons' masses of 12 semiconductors were 8% off HSE06's."}, "notes": ["The distance to the next band is the least at one k-point, among the states within 0.1 eV of the edge.", "Spin–orbit coupling on its heavy atoms can change the masses markedly.", "Spin–orbit coupling splits a degenerate valence top, and in our tests on nine cubic crystals made the holes' density-of-states mass 1.8 times lighter.", "The remaining notes are on the crystal's structure and ground state.", "The gap in r²SCAN is typically 20 to 30% too narrow, by our tests."], "caution": "The crystal's structure or ground state is in some doubt; see the notes after the results.", "structure": {"cell": {"a": 4.667}, "sites": [["Na", "3c", 0, 0.5, 0.5], ["O", "1b", 0.5, 0.5, 0.5], ["I", "1a", 0, 0, 0]], "relaxed_in": "r²SCAN", "starting_structure": "a calculated one from the Open Quantum Materials Database"}, "values": {"electron_mass_mₑ": 0.3, "electron_density_of_states_mass_mₑ": 0.3, "effective_density_of_conduction_states_at_300_K_per_cm3": 4.1e+18, "conduction_bottom_at": "Γ", "distance_to_the_next_conduction_band_eV": 1.41, "hole_mass_mₑ": 4.2, "hole_density_of_states_mass_mₑ": 8.0, "effective_density_of_valence_states_at_300_K_per_cm3": 5.7e+20, "valence_top_at": "Γ", "distance_to_the_next_valence_band_eV": 0.0}, "ground_state": {"method": "r²SCAN", "program": "dft", "energy_above_hull_meV_per_atom": 0, "magnetic_order": "none"}, "notes_on_the_results": {"notes": ["Three bands meet at the valence top, to within 5 meV.", "The remaining notes are on the crystal's structure and ground state.", "Learned potentials relaxed some other structures of this formula and put them higher, and DFT didn't calculate them, so one may still be lower."]}, "run_times": {"this_property": ["r²SCAN single point with band energies, 6 runs (5 atoms, 5×5×5 k-mesh): from 3 s (bands at 39 k-points) to 9 s (bands at 320 k-points) on 4 vCPUs (AMD EPYC), summing to 34 s.", "BoltzTraP2, band interpolation and Boltzmann transport (5 atoms, 4 bands, 190 irreducible k-points): 11 s on 4 vCPUs (Intel Xeon).", "Together these used 3.0 vCPU-minutes."]}}